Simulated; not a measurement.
{"formula": "TaW2MoB4", "space_group": "Pmm2", "property": "orbital make-up of the electronic states", "method": {"name": "r²SCAN, with Löwdin's projections of the states", "program": "our DFT code", "known_error": "In our tests on 61 crystals, our DFT code and VASP agreed within 0.05 eV on a centre and 1 point on a share nine times in ten, but another choice of orbitals often changes a share by 10 to 60% of itself, and typically moves a centre by 0.1 eV, or by 0.3 for an early metal's d and 0.7 for a metal's p."}, "notes": ["Our DFT code projects the states on free atoms' orbitals, made orthogonal by Löwdin's method, and our own script averages over energy, so counts and shares are approximate.", "A shell's centre is the mean energy of the middle 80% of its filled states, over all its element's atoms, and its marks are the means around their 10% and 90% points. Its count includes its share of the bonds, so a formally empty shell has one too.", "Energies are from the Fermi level, and states are counted down to −17 eV. A shell may have gaps between its marks, so its centre is a mean and needn't be a level. Weight in a distant band can pull a mark far out, and the centre too.", "Densities of states are of both spins, and are converged to about 5%, except beside narrow peaks and in dips. Those at the Fermi level are averaged over about 0.1 eV, so beside a steep edge they take in its tail.", "The rest of the states lies in shells that aren't named, such as most elements' outer s, or in no orbital, as between the atoms. Most metals' empty p shells aren't projected on, so their neighbours' counts and shares take in part of that weight.", "These states are calculated without spin–orbit coupling, which would split Ta 5d and W 5d."], "structure": {"cell": {"a": 3.094, "b": 3.191, "c": 8.541}, "sites": [["Ta", "1a", 0, 0, 0], ["W", "1c", 0.5, 0, 0.2923], ["W", "1d", 0.5, 0.5, 0.7869], ["Mo", "1b", 0, 0.5, 0.5008], ["B", "1a", 0, 0, 0.7053], ["B", "1b", 0, 0.5, 0.2079], ["B", "1c", 0.5, 0, 0.5838], ["B", "1d", 0.5, 0.5, 0.0902]], "relaxed_in": "r²SCAN", "starting_structure": "a calculated one, made by putting other elements into a structure from the Materials Project or the Crystallography Open Database and relaxing it with the learned potential PET-OMat"}, "values": {"filled_shells": {"Ta 5d": {"electrons_per_atom": 4.0, "centre_eV": -4.09, "lower_mark_eV": -8.6, "upper_mark_eV": -1.0}, "W 5d": {"electrons_per_atom": 4.9, "centre_eV": -4.12, "lower_mark_eV": -8.2, "upper_mark_eV": -1.0}, "Mo 4d": {"electrons_per_atom": 5.2, "centre_eV": -4.01, "lower_mark_eV": -8.0, "upper_mark_eV": -0.9}, "B 2p": {"electrons_per_atom": 2.5, "centre_eV": -5.81, "lower_mark_eV": -10.1, "upper_mark_eV": -3.0}}, "states_at_the_fermi_level_per_eV_per_atom": 0.33, "mean_states_per_eV_per_atom_in_ranges_from_the_fermi_level": {"−1.5 to 0 eV": 0.27, "−0.3 to 0 eV": 0.31, "0 to 0.3 eV": 0.4, "0 to 1.5 eV": 0.44}, "shares_at_the_fermi_level_percent": {"W 5d": 42, "Mo 4d": 25, "Ta 5d": 18, "B 2p": 12, "the rest": 3}, "states_at_the_fermi_level_per_eV_per_atom_of_its_element": {"Ta 5d": 0.47, "W 5d": 0.55, "Mo 4d": 0.64, "B 2p": 0.08}}, "ground_state": {"method": "r²SCAN", "program": "our DFT code", "energy_above_hull_meV_per_atom": 13, "magnetic_order": "none"}, "notes_on_the_results": {"notes": ["Within 1.5 eV of the Fermi level the density of states, per eV and atom and averaged over about 0.1 eV, is highest (0.56) at the upper end of that range. Within 1.5 eV of the Fermi level it is lowest (0.14) at the lower end of that range."]}, "run_times": {"this_property": ["Our DFT code, r²SCAN single point with density of states (8 atoms, 484 k-points, 3,528-point k-mesh for the density of states): 23 s on 16 vCPUs (AMD EPYC)."]}}